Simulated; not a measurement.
{"formula": "SrHfSe3", "space_group": "Pnma", "property": "spin–orbit splittings at the band edges", "method": {"name": "r²SCAN with spin–orbit coupling", "program": "dft", "known_error": "In our tests on 11 semiconductors with no atom heavier than tellurium, r²SCAN's split-off energies were typically 5% under the measured ones (in Carrier and Wei, arXiv:cond-mat/0403409), while its gaps are usually too narrow, and its spin splittings have had only one test against measurement (Sakano et al., arXiv:1205.3005)."}, "notes": ["The bands, and so the gap, were made self-consistent with spin–orbit coupling, with no atom moved.", "The crystal has an inversion, which with time reversal keeps every level twofold, so no band's spins are split."], "caution": "The crystal's structure or ground state is in some doubt; see the notes after the results.", "values": {"r²SCAN_gap_without_the_coupling_eV": 0.54, "r²SCAN_gap_with_the_coupling_eV": 0.48, "valence_top_at": "Γ", "conduction_bottom_at": "Γ", "valence_spin_splitting_meV": 0, "valence_spin_splitting_coefficient_α_eV_Å": 0, "conduction_spin_splitting_meV": 0, "conduction_spin_splitting_coefficient_α_eV_Å": 0}, "structure": {"cell": {"a": 8.936, "b": 3.94, "c": 14.459}, "sites": [["Sr", "4c", 0.0608, 0.25, 0.1779], ["Hf", "4c", 0.3306, 0.25, 0.9433], ["Se", "4c", 0.2101, 0.25, 0.7825], ["Se", "4c", 0.3387, 0.25, 0.5123], ["Se", "4c", 0.4807, 0.25, 0.1072]], "relaxed_in": "r²SCAN+rVV10", "starting_structure": "a calculated one from the Alexandria database"}, "ground_state": {"method": "r²SCAN+rVV10", "program": "dft", "energy_above_hull_meV_per_atom": 2, "magnetic_order": "none"}, "notes_on_the_results": {"notes": ["Without the coupling, neither edge is a threefold level that lies clear of the other bands, so no split-off energy is given.", "The remaining notes are on the crystal's structure and ground state.", "At its size, the gap in r²SCAN+rVV10 is typically 20 to 40% too narrow, by our tests, and can be under half the real one."]}, "run_times": {"this_property": ["r²SCAN single point, 2 runs (20 atoms): 14 s (20 k-points) and 38 s (84 k-points) on 4 vCPUs (AMD EPYC).", "r²SCAN single point with band energies (20 atoms, 48 k-points, bands at 81 k-points): 24 s on 16 vCPUs (AMD EPYC).", "r²SCAN single point with band energies (20 atoms, 48 k-points, bands at 9 k-points): 32 s on 4 vCPUs (AMD EPYC).", "r²SCAN+SOC single point with band energies (20 atoms, 36 k-points, with a search for the band edges over many further k-points): 40 s on 16 vCPUs (AMD EPYC).", "Together these used 23 vCPU-minutes."]}}